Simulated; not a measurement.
{"formula": "RbGaO2", "space_group": "I-42d", "property": "spin–orbit splittings at the band edges", "method": {"name": "r²SCAN with spin–orbit coupling", "program": "dft", "known_error": "In our tests on 11 semiconductors with no atom heavier than tellurium, r²SCAN's split-off energies were typically 5% under the measured ones (in Carrier and Wei, arXiv:cond-mat/0403409), while its gaps are usually too narrow, and its spin splittings have had only one test against measurement (Sakano et al., arXiv:1205.3005)."}, "notes": ["The bands, and so the gap, were made self-consistent with spin–orbit coupling, with no atom moved.", "Coordinates of k are in the reciprocal axes of the conventional cell.", "The remaining notes are on the crystal's structure and ground state.", "The gap in r²SCAN is typically 20 to 30% too narrow, by our tests."], "structure": {"cell": {"a": 5.779, "c": 7.777}, "sites": [["Rb", "4a", 0, 0, 0], ["Ga", "4b", 0, 0, 0.5], ["O", "8d", 0.3935, 0.25, 0.125]], "relaxed_in": "r²SCAN", "starting_structure": "a calculated one from the Open Quantum Materials Database"}, "values": {"r²SCAN_gap_without_the_coupling_eV": 3.81, "r²SCAN_gap_with_the_coupling_eV": 3.81, "valence_top_at": "near k = (0.12, 0.12, 0)", "conduction_bottom_at": "Γ", "valence_spin_splitting_meV": 3, "conduction_spin_splitting_meV": 0, "conduction_spin_splitting_coefficient_α_eV_Å": "under 0.05"}, "ground_state": {"method": "r²SCAN", "program": "dft", "energy_above_hull_meV_per_atom": 0, "magnetic_order": "none"}, "notes_on_the_results": {"notes": ["Without the coupling, neither edge is a threefold level that lies clear of the other bands, so no split-off energy is given.", "Spins at the valence edge: the band's two branches lie 2.9 meV apart. The edge lies 0.192 Å⁻¹ from Γ, where time reversal makes them meet, and 39 meV higher than the band there. That is more than the splitting, so the edge has been moved by something else, and no linear coefficient describes it.", "Spins at the conduction edge: the band's two branches lie within 1 meV of each other. Near Γ they have no splitting that is linear in k, or one with a coefficient under 0.05 eV Å."]}, "run_times": {"this_property": ["r²SCAN+SOC single point with band energies (8 atoms, 75 k-points, with a search for the band edges over many further k-points): 17 s on 16 vCPUs (Intel Xeon)."]}}